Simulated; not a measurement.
{"formula": "NiMnSe2", "space_group": "P4/mmm", "property": "electric field gradients and quadrupole couplings", "method": {"name": "r²SCAN+rVV10", "program": "our DFT code", "known_error": "In our tests on 74 crystals, none a known magnet or with a U, 83 quadrupole couplings lay typically 10% from the measured ones, but small ones can be far off, and in four salts with nearly degenerate d orbitals Fe's Mössbauer splittings were mostly 1.6 to 3 times too large."}, "notes": ["The gradients are for atoms at rest. Vzz is the tensor's principal value of largest size. A coupling is the size of eQVzz/h, for the isotope's tabulated quadrupole moment Q (Stone, IAEA, INDC(NDS)-0833, 2021). A site's number counts its element's sites in the structure's order.", "The gradient at Ni is less sure than the known error says. In our repeats of gradients over 0.3 × 10²¹ V/m² that passed our other checks, our DFT code's and VASP's sizes differed by over a quarter at 17 of 48 sites of Ni and 12 of 44 of Ir, against 4% of all others.", "The gradients are those of the magnetic state, whose order, uneven filling of the orbitals or slight distortion can give a site a gradient or an asymmetry that the structure's symmetry forbids. Where it makes a site's atoms differ, the largest is given. An NQR line leaves out the hyperfine field of that order, which would split it.", "The remaining notes are on the crystal's structure and ground state.", "Without a U, r²SCAN+rVV10 can turn an insulating sulfide or selenide with moments into a metal, as r²SCAN did GaV₄S₈ in our tests, though most such metals had no gap in HSE06 either.", "r²SCAN+rVV10 can give a metal moments that are too large, or that the real one lacks, and can choose the wrong order."], "caution": "Some of these results are doubtful; see the notes after them.", "structure": {"cell": {"a": 3.696, "c": 5.229}, "sites": [["Ni", "1a", 0, 0, 0], ["Mn", "1d", 0.5, 0.5, 0.5], ["Se", "1b", 0, 0, 0.5], ["Se", "1c", 0.5, 0.5, 0]], "relaxed_in": "r²SCAN+rVV10", "starting_structure": "a calculated one from the Alexandria database"}, "values": {"sites": {"Ni": {"Vzz_1e21_V_per_m2": 0.68, "asymmetry": 0.97, "isotope": "61Ni", "quadrupole_coupling_size_MHz": 2.65, "highest_NQR_line_MHz": 1.52}, "Mn": {"Vzz_1e21_V_per_m2": -0.22, "asymmetry": 0.08, "Vzz_axis": "at 54° to its shortest bond (to Se)", "isotope": "55Mn", "quadrupole_coupling_size_MHz": 1.78, "highest_NQR_line_MHz": 0.533}, "Se1": {"Vzz_1e21_V_per_m2": 13.1, "asymmetry": 0.09}, "Se2": {"Vzz_1e21_V_per_m2": -13.3, "asymmetry": 0.07}}}, "ground_state": {"method": "r²SCAN+rVV10", "program": "our DFT code", "energy_above_hull_meV_per_atom": 92, "magnetic_order": "antiferromagnetic"}, "notes_on_the_results": {"notes": ["By Löwdin's projections, Mn's d orbitals hold 5.42 electrons, and dxy + dx²−y² − (dxz + dyz)/2 − dz² is −0.01, with z along the axis of Vzz. These counts move charge from anions to cations, so they compare only between sites with like neighbours, and to about 0.03 electron. A positive imbalance makes Vzz more positive, but uneven p orbitals, which aren't counted, often outweigh it.", "At Ni, Se1 and Se2, a coarser mesh of k-points may change the gradient by up to a quarter, or by 0.04 × 10²¹ V/m² where it is small.", "Where the asymmetry is near 1, Vzz's sign and axis say little.", "The remaining notes are on the crystal's structure and ground state.", "The crystal's relaxation moved far from the starting structure.", "The crystal's relaxation began in space group P4mm with 4 atoms in the primitive cell, and ended within 0.03 Å of the higher symmetry of space group P4/mmm.", "The crystal's strongest bonds, judged by their lengths, formed layers before its relaxation, and now form a three-dimensional network.", "Another structure of this formula, one from the Materials Project in space group P-3m1, lies 87 meV per atom below the crystal.", "In its magnetic order, a distortion strains the crystal by up to 0.7%, which is averaged out in the structure that is given."]}, "run_times": {"this_property": ["Our DFT code, r²SCAN+rVV10 single point with electric field gradients, 2 runs (8 atoms, spin-polarised): 98 s (2,662 k-points) and 1.8 min (1,296 k-points) on 16 vCPUs.", "Our DFT code, r²SCAN+rVV10 single point (8 atoms, 616 k-points, spin-polarised): 42 s on 16 vCPUs (AMD EPYC).", "Together these used 66 vCPU-minutes."]}}